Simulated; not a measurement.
{"formula": "LaGa6", "space_group": "P4/nbm", "property": "phonon-limited electrical resistivity", "method": {"name": "An attempt at harmonic phonons and their coupling to the electrons by linear response in r²SCAN, without spin–orbit coupling", "program": "dft", "known_error": "In our tests, several metals that have been made had an imaginary phonon in PBEsol, and of the 48 that didn't, three had one in r²SCAN."}, "notes": ["The remaining notes are on the crystal's structure and ground state.", "A real form can lie above another if it is made at high pressure or temperature. DFT can also misrank two forms, as r²SCAN puts rutile above anatase, and hcp Co above bcc."], "values": {"resistivity_300K_microohm_cm": null}, "structure": {"origin_choice": 2, "cell": {"a": 6.084, "c": 7.687}, "sites": [["La", "2c", 0.75, 0.25, 0], ["Ga", "4g", 0.25, 0.25, 0.161], ["Ga", "8m", 0.0186, 0.9814, 0.3422]], "relaxed_in": "r²SCAN", "starting_structure": "a calculated one from the Materials Project"}, "ground_state": {"method": "r²SCAN", "program": "dft", "energy_above_hull_meV_per_atom": 15, "magnetic_order": "none"}, "notes_on_the_results": {"notes": ["No value is given. In r²SCAN it has an imaginary harmonic phonon, of 7.5i meV at Γ. The crystal may distort, or be held by its atoms' own motion, or the functional may be wrong. Over the two modes of that frequency, Ga has 100% of the atoms' mean square displacement. That displacement is 99% in the plane of a and b. Of the mean square motion between Ga and its nearest neighbours (Ga), 1% is along the bonds and the rest across them. The run stops at the first phonon past about 2.5i meV, so any that it hadn't reached may be more strongly imaginary.", "The remaining notes are on the crystal's structure and ground state.", "The crystal lies 15 meV per atom above another structure of this formula, one from our own calculations in space group C2/m."]}, "run_times": {"this_property": ["r²SCAN single point, 2 runs (14 atoms): 8 s (36 k-points) and 24 s (320 k-points) on 4 vCPUs (AMD EPYC).", "r²SCAN relaxation (14 atoms, 150 k-points, 2 steps): 7 s on 16 vCPUs (AMD EPYC).", "r²SCAN DFPT electron–phonon coupling with its ground state, Boltzmann resistivity and Eliashberg equations, stopped early after an imaginary phonon (14 atoms, 108 k-points, 4-point q-mesh): 5.7 min on 60 vCPUs (Intel Xeon).", "Together these used 5.8 vCPU-hours."]}}